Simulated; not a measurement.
{"formula": "C19H16F4O", "space_group": "P-1", "property": "band gap", "method": {"name": "HSE06, without phonons or spin–orbit coupling, but for the values that name the coupling", "program": "dft", "known_error": ""}, "notes": ["HSE06's band edges were sought on its k-mesh, at points where the ground state's bands lie at or near their edges, and where its own levels pointed to a narrower gap. So a place that symmetry doesn't fix is usually taken from those bands, and is only rough.", "Coordinates of k are in the reciprocal axes of the conventional cell."], "structure": {"cell": {"a": 8.32, "b": 10.146, "c": 10.323, "alpha": 64.17, "beta": 76.81, "gamma": 86.6}, "sites": [["C", "2i", 0.0181, 0.0318, 0.1479], ["C", "2i", 0.0125, 0.0611, 0.7], ["C", "2i", 0.0683, 0.8058, 0.3549], ["C", "2i", 0.0599, 0.8364, 0.903], ["C", "2i", 0.123, 0.019, 0.6011], ["C", "2i", 0.1386, 0.6927, 0.4064], ["C", "2i", 0.1661, 0.7943, 0.8036], ["C", "2i", 0.1895, 0.462, 0.6097], ["C", "2i", 0.1975, 0.8858, 0.6529], ["C", "2i", 0.2224, 0.5626, 0.4606], ["C", "2i", 0.2578, 0.4268, 0.0339], ["C", "2i", 0.2726, 0.3335, 0.6623], ["C", "2i", 0.2793, 0.2886, 0.1681], ["C", "2i", 0.3471, 0.526, 0.3664], ["C", "2i", 0.3956, 0.2975, 0.5671], ["C", "2i", 0.4047, 0.1863, 0.1327], ["C", "2i", 0.4154, 0.0511, 0.2738], ["C", "2i", 0.4307, 0.3992, 0.4178], ["C", "2i", 0.4712, 0.063, 0.7472], ["H", "2i", 0.036, 0.7653, 0.0205], ["H", "2i", 0.1031, -0.0005, 0.0715], ["H", "2i", 0.1468, 0.0916, 0.4841], ["H", "2i", 0.1598, 0.2285, 0.2247], ["H", "2i", 0.1656, 0.4945, 0.0664], ["H", "2i", 0.2243, 0.6903, 0.8433], ["H", "2i", 0.2168, 0.4006, 0.9542], ["H", "2i", 0.2806, 0.853, 0.576], ["H", "2i", 0.2919, 0.9987, 0.3288], ["H", "2i", 0.3168, 0.3185, 0.2471], ["H", "2i", 0.3428, 0.0218, 0.7936], ["H", "2i", 0.3739, 0.4921, 0.9773], ["H", "2i", 0.3673, 0.1546, 0.0545], ["H", "2i", 0.4562, 0.0841, 0.3496], ["H", "2i", 0.4739, 0.7563, 0.9224], ["H", "2i", 0.4895, 0.8927, 0.1848], ["O", "2i", 0.4864, 0.1796, 0.5988], ["F", "2i", 0.0726, 0.4888, 0.7064], ["F", "2i", 0.2306, 0.2441, 0.8073], ["F", "2i", 0.3893, 0.6178, 0.223], ["F", "2i", 0.4481, 0.6283, 0.6762]], "relaxed_in": "r²SCAN+rVV10", "starting_structure": "a measured one from the Crystallography Open Database"}, "values": {"band_gap_eV": 3.47, "gap_type": "indirect", "valence_top_at": "zone-boundary point k = (0, 0.5, 0)", "conduction_bottom_at": "zone-boundary point k = (0.5, 0, 0)", "least_direct_gap_eV": 3.57, "least_direct_gap_at": "near k = (−0.33, 0.33, 0.08)", "band_gap_with_spin_orbit_eV": 3.47}, "ground_state": {"method": "r²SCAN+rVV10", "program": "dft", "energy_above_hull_meV_per_atom": 277, "band_gap_eV": 2.84, "magnetic_order": "none"}, "notes_on_the_results": {"notes": ["Spin–orbit coupling doesn't change the gap in r²SCAN on this structure, and so is taken not to change HSE06's.", "The remaining notes are on the crystal's structure and ground state.", "Its volume ends 7% smaller than in the measured structure from which it began. The calculation leaves out thermal and zero-point expansion."]}, "run_times": {"this_property": ["HSE06 single point with band energies (80 atoms, 12 k-points, bands at 7 k-points): 64 s on 32 vCPUs (Intel Xeon).", "r²SCAN single point, 2 runs (80 atoms): 17 s (12 k-points) and 63 s (60 k-points) on 16 vCPUs (Intel Xeon).", "r²SCAN single point with band energies, 3 runs (80 atoms, 12 k-points): from 22 s (bands at 15 k-points) to 56 s (bands at 70 k-points) on 16 vCPUs (Intel Xeon), summing to 1.8 min.", "r²SCAN+SOC single point with band energies (80 atoms, 12 k-points, with a search for the band edges over many further k-points): 90 s on 16 vCPUs (Intel Xeon).", "Together these used 1.8 vCPU-hours.", "Of these, the runs added for a study of the band edges with spin–orbit coupling (methods run: r²SCAN, r²SCAN+SOC) used 74 vCPU-minutes.", "A calculation may also rest on runs that weren't added for it."]}}